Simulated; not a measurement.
{"formula": "Ho3WB7", "space_group": "Cmcm", "property": "orbital make-up of the electronic states", "method": {"name": "r²SCAN, with Löwdin's projections of the states", "program": "our DFT code", "known_error": "In our tests on 61 crystals, our DFT code and VASP agreed within 0.05 eV on a centre and 1 point on a share nine times in ten, but another choice of orbitals often changes a share by 10 to 60% of itself, and typically moves a centre by 0.1 eV, or by 0.3 for an early metal's d and 0.7 for a metal's p."}, "notes": ["Our DFT code projects the states on free atoms' orbitals, made orthogonal by Löwdin's method, and our own script averages over energy, so counts and shares are approximate.", "A shell's centre is the mean energy of the middle 80% of its filled states, over all its element's atoms, and its marks are the means around their 10% and 90% points. Its count includes its share of the bonds, so a formally empty shell has one too.", "Energies are from the Fermi level, and states are counted down to −17 eV. A shell may have gaps between its marks, so its centre is a mean and needn't be a level. Weight in a distant band can pull a mark far out, and the centre too.", "Densities of states are of both spins, and are converged to about 5%, except beside narrow peaks and in dips. Those at the Fermi level are averaged over about 0.1 eV, so beside a steep edge they take in its tail.", "The rest of the states lies in shells that aren't named, such as most elements' outer s, or in no orbital, as between the atoms. Most metals' empty p shells aren't projected on, so their neighbours' counts and shares take in part of that weight.", "The d shell of Ho is wide enough to take in part of the neighbours' states, so its weight in the filled states and at the Fermi level can be too high.", "These states are calculated without spin–orbit coupling, which would split W 5d.", "The remaining notes are on the crystal's structure and ground state.", "Ho is calculated as trivalent, with its 4f electrons held in the core, so their moment and levels are left out. Its PAW file is pslibrary's, regenerated with an added f projector that was set by agreement with VASP.", "The ground state's values with spin–orbit coupling are our DFT code's without it, plus the changes that VASP finds in r²SCAN, since our DFT code can't add it with our PAW files that hold 4f electrons in the core."], "values": {"filled_shells": {"Ho 5d": {"electrons_per_atom": 2.1, "centre_eV": -3.16, "lower_mark_eV": -8.7, "upper_mark_eV": -0.5}, "W 5d": {"electrons_per_atom": 4.7, "centre_eV": -3.56, "lower_mark_eV": -8.5, "upper_mark_eV": -1.1}, "B 2p": {"electrons_per_atom": 2.5, "centre_eV": -3.85, "lower_mark_eV": -8.4, "upper_mark_eV": -1.4}}, "states_at_the_fermi_level_per_eV_per_atom": 0.12, "mean_states_per_eV_per_atom_in_ranges_from_the_fermi_level": {"−1.5 to 0 eV": 0.28, "−0.3 to 0 eV": 0.18, "0 to 0.3 eV": 0.19, "0 to 1.5 eV": 0.22}, "shares_at_the_fermi_level_percent": {"Ho 5d": 43, "B 2p": 27, "W 5d": 23, "the rest": 7}, "states_at_the_fermi_level_per_eV_per_atom_of_its_element": {"Ho 5d": 0.18, "W 5d": 0.29, "B 2p": 0.049}}, "structure": {"cell": {"a": 3.447, "b": 15.884, "c": 9.436}, "sites": [["Ho", "4c", 0, 0.244, 0.25], ["Ho", "8f", 0, 0.1068, 0.56], ["W", "4c", 0, 0.0534, 0.25], ["B", "4c", 0, 0.4549, 0.25], ["B", "8f", 0, 0.2723, 0.5337], ["B", "8f", 0, 0.3652, 0.6472], ["B", "8f", 0, 0.4806, 0.5919]], "relaxed_in": "r²SCAN", "starting_structure": "a calculated one from the Materials Project"}, "ground_state": {"method": "r²SCAN", "program": "our DFT code", "energy_above_hull_meV_per_atom": 0, "magnetic_order_without_4f_moments": "none"}, "notes_on_the_results": {"notes": ["Within 1.5 eV of the Fermi level the density of states, per eV and atom and averaged over about 0.1 eV, is highest (0.39) at the lower end of that range. Within 1.5 eV of the Fermi level it is lowest (0.096) at −0.05 eV."]}, "run_times": {"this_property": ["Our DFT code, r²SCAN single point with density of states (22 atoms, 484 k-points, 2,527-point k-mesh for the density of states): 74 s on 16 vCPUs (AMD EPYC)."]}}